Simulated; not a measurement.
{"formula": "Ca3Fe3SbSi2O14", "space_group": "P321", "property": "Bader charges", "method": {"name": "r²SCAN+U (U = 2.5 eV on Fe), with Bader's analysis of the density", "program": "our DFT code", "known_error": "In our tests on over 100 crystals, our DFT code's and VASP's mean charges of an element differed by 0.01 e in the median, and by about 0.3 e at most, in perchlorates, where our DFT code's match a calculation with all the electrons."}, "notes": ["Sites are numbered by element in the order of the structure's list, and are given only where an element's atoms differ by 0.05 e or more.", "A Bader charge is not an oxidation state: in a salt it's usually smaller, and in an alloy it also counts how the atoms share the space.", "Our own script averages the atoms' charges, and gives any maximum of the density on a bond between two like atoms of a non-metal or metalloid to those atoms.", "The values leave out spin–orbit coupling.", "The remaining notes are on the crystal's structure and ground state.", "In our tests on oxides, the gap in r²SCAN with a U missed measured ones by 0.5 eV on average, and was about as often too wide as too narrow.", "r²SCAN+U can choose the wrong magnetic order, or give one to a crystal that really has none."], "caution": "The crystal's structure or ground state is in some doubt; see the notes after the results.", "structure": {"cell": {"a": 8.125, "c": 5.078}, "sites": [["Ca", "3e", 0.4268, 0, 0], ["Fe", "3f", 0.7499, 0, 0.5], ["Sb", "1a", 0, 0, 0], ["Si", "2d", "1/3", "2/3", 0.4467], ["O", "2d", "1/3", "2/3", 0.762], ["O", "6g", 0.0784, 0.2227, 0.7673], ["O", "6g", 0.1548, 0.6766, 0.3099]], "relaxed_in": "r²SCAN+U (U = 2.5 eV on Fe)", "starting_structure": "a calculated one from the Materials Cloud three-dimensional crystals database, as copied in the data set Massive Atomic Diversity"}, "values": {"mean_charges_e": {"Ca": 1.67, "Fe": 1.9, "Sb": 3.06, "Si": 3.3, "O": -1.45}, "charges_of_unlike_sites_e": {"O1": -1.64, "O2": -1.31, "O3": -1.54}, "mean_basin_volumes_Å3": {"Ca": 12.7, "Fe": 8.5, "Sb": 8.9, "Si": 2.9, "O": 15.2}}, "ground_state": {"method": "r²SCAN+U", "program": "our DFT code", "energy_above_hull_meV_per_atom": 42, "magnetic_order": "ferrimagnetic", "kind_of_order_is_decided_in_this_method": false}, "notes_on_the_results": {"notes": ["The remaining notes are on the crystal's structure and ground state.", "The magnetic order is undecided, since most of the net moment is that of Fe spins, alone or in chains or layers, on which the other spins' couplings largely cancel, and no order was obtained that differs only in that these alternate.", "A non-collinear magnetic order, of which none was calculated, is likely to be lower."]}, "run_times": {"this_property": ["Our DFT code, r²SCAN+U single point with Bader charges (23 atoms, 200 k-points, spin-polarised): 79 s on 16 vCPUs (AMD EPYC)."]}}